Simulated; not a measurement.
{"formula": "Ca2AlGe2", "space_group": "C2/m", "property": "Bader charges", "method": {"name": "r²SCAN, with Bader's analysis of the density", "program": "our DFT code", "known_error": "In our tests on over 100 crystals, our DFT code's and VASP's mean charges of an element differed by 0.01 e in the median, and by about 0.3 e at most, in perchlorates, where our DFT code's match a calculation with all the electrons."}, "notes": ["Sites are numbered by element in the order of the structure's list, and are given only where an element's atoms differ by 0.05 e or more.", "A Bader charge is not an oxidation state: in a salt it's usually smaller, and in an alloy it also counts how the atoms share the space.", "Our own script averages the atoms' charges, and gives any maximum of the density on a bond between two like atoms of a non-metal or metalloid to those atoms.", "Electrons between the atoms, as in an electride, count as an atom's unless the density has a maximum there."], "values": {"mean_charges_e": {"Ca": 1.35, "Al": 1.32, "Ge": -2.0}, "charges_of_unlike_sites_e": {"Ge1": -2.19, "Ge2": -1.81}, "mean_basin_volumes_Å3": {"Ca": 15.0, "Al": 12.4, "Ge": 36.4}}, "structure": {"cell": {"a": 11.461, "b": 4.379, "c": 10.351, "beta": 117.52}, "sites": [["Ca", "4i", 0.0073, 0, 0.1724], ["Ca", "4i", 0.1754, 0, 0.6007], ["Al", "4i", 0.2994, 0, 0.1431], ["Ge", "4i", 0.3362, 0, 0.9173], ["Ge", "4i", 0.4745, 0, 0.6123]], "relaxed_in": "r²SCAN", "starting_structure": "a calculated one from the Alexandria database"}, "ground_state": {"method": "r²SCAN", "program": "our DFT code", "energy_above_hull_meV_per_atom": 50, "magnetic_order": "none"}, "run_times": {"this_property": ["Our DFT code, r²SCAN single point with Bader charges (10 atoms, 432 k-points): 13 s on 16 vCPUs (AMD EPYC)."]}}